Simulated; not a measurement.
{"material": "Au on AlSb(001)", "family": "semiconductors under one contact", "design": {"semiconductor": "AlSb", "face": "(001)", "contact": "Au"}, "name": "Au on AlSb(001)", "semiconductor": "AlSb", "semiconductor_face": "(001)", "contact": "Au", "contact_structure": "fcc", "contact_space_group": "Fm-3m", "spin": "none, so any magnetic order is left out", "terminating_element": null, "segregated_element": null, "method": "Periodic cells of alternating semiconductor and contact, each with two interfaces and its own orientation of the contact, which takes the strain. The learned potential PET-MAD chose each cell's endings and arrangement. Our DFT code then relaxed all but the semiconductor's middle in r²SCAN (PAW, 480 eV). A barrier joins r²SCAN's Fermi level to the bulk's HSE06 band edges through the electrostatic potential in that middle, with spin–orbit coupling in the valence edge. It and the interface energy are means of the cell's two interfaces. The interface energy is against the bulk semiconductor and the strained contact, whose strain energy is the learned potential's, at the chemical potentials given, which are in the middle of any range that is left free, and against the pure element for any added atoms. That with no reservoir has each cell at the potentials that favour it least, of those that the two crystals allow. A relaxation has settled once its forces are under 0.12 eV/Å and the next step promises under 0.03 eV, or once they are under 0.35 eV/Å and two steps have gained under 0.03 eV.", "check_against_measurements": {"summary": "The calculated electron barriers were compared with 84 published values, for cleanly laid metals and a few silicides on 16 semiconductors, and their difference between two semiconductors under one contact was 0.42 eV off (root mean square), or 0.38 eV without two partly finished cases. Diamond, SiC, GaN and ZnO were then set aside, as their barriers had been 0.6 to 1.2 eV off in separate checks of changing the contact, and on the other eleven it was 0.30 eV off, against 0.58 eV for predicting none, with barriers that were 0.16 eV too low on average, and nearly 0.4 eV on ZnS, ZnTe and CdTe. The difference between two contacts on one III–V crystal was worse than predicting none, and so was that between two nitrides or other such compounds on Si or Ge. On Ge, counting a later comparison, six of the seven contacts that were calculated under 0.35 eV measure 0.49 to 0.60. The ordered alloys, InAs, GaSb, AlSb, AlP, BP, BAs, BeTe, CdSe, the polar faces of CdS, compound contacts on any of these but Si and Ge, hole barriers, interface energies and the effect of changing the face are unchecked.", "properties": {"electron barrier": {"bar": "missed, with an error in a change of 0.42 eV, against a bar of 0.40 and 1.50 for predicting no change, once two partly finished cases are counted", "least_change_taken_as_resolved": "0.45 eV"}}, "failed": {"a barrier's change between two contacts on one III–V crystal": "an error in a change of 0.22 eV, against a bar of 0.40 and 0.17 for predicting no change", "a barrier's change between two nitrides or other such compounds on Si or Ge": "an error in a change of 0.36 eV, against a bar of 0.40 and 0.26 for predicting no change"}}, "notes": ["every interface is clean and at 0 K; the search lets the outer 3 to 4 Å of each crystal mix, which for a reactive metal can take up most or all of the contact, as that may be only 11 Å thick", "the search is short and can miss the lowest arrangement, and the barriers have no image lowering or band bending", "the k-mesh is shifted to leave out the zone's centre, so states at a band's very edge aren't sampled; a negative barrier means that the Fermi level lies in the band, and its size is rough", "VASP supplied the band edges' small steps from the k-mesh to the true extrema, and the spin–orbit shift"], "caution": "Some of these results are doubtful; see the notes after them.", "electron_barrier_eV": 1.05, "hole_barrier_eV": 0.52, "hse06_band_gap_eV": 1.57, "interface_energy_J_per_m2": -0.19, "interface_energy_with_no_reservoir_J_per_m2": 0.06, "values_are": "means over the cells", "cells_without_a_result": 0, "barrier_standard_error_eV": 0.07, "barrier_standard_error_is": "from the 0.14 eV by which such a contact's cells usually scatter", "chemical_potentials_against_the_elements_eV": {"Al": -0.27, "Sb": -0.27, "Au": 0.0}, "cells": [{"contact_face": "(100)", "contact_strains_percent": [6.0, 6.0], "area_angstrom2": 38.2, "formula": "Al20Au25Sb16", "electron_barrier_eV": 0.99, "hole_barrier_eV": 0.58, "interface_energy_J_per_m2": -0.26, "k_mesh": [4, 4, 1], "largest_force_eV_per_angstrom": 0.066, "relaxation_settled": true, "thickest_mixed_layer_angstrom": 4.1, "contact_atoms": 25, "contact_atoms_over_3.6_angstrom_from_the_semiconductors": 4, "structure_from_the_learned_potential": {"lattice_angstrom": [[4.37, 4.37, 0.0], [-4.37, 4.37, 0.0], [-0.332, 0.203, 38.535]], "species": ["Al", "Au", "Au", "Au", "Al", "Al", "Au", "Au", "Au", "Au", "Sb", "Sb", "Al", "Al", "Sb", "Sb", "Al", "Al", "Sb", "Sb", "Al", "Al", "Sb", "Sb", "Al", "Al", "Sb", "Sb", "Al", "Al", "Sb", "Sb", "Al", "Al", "Sb", "Sb", "Al", "Al", "Sb", "Sb", "Au", "Au", "Al", "Al", "Al", "Au", "Au", "Au", "Au", "Au", "Au", "Au", "Au", "Au", "Au", "Au", "Au", "Au", "Au", "Au", "Au"], "cartesian_positions_angstrom": [[-1.954, 1.951, -15.358], [0.513, 4.25, -14.963], [-1.789, 6.433, -14.731], [-3.627, 3.901, -14.6], [0.37, 2.085, -13.443], [0.376, 6.216, -13.15], [2.821, 4.809, -13.289], [-1.158, 4.105, -12.816], [-1.934, 6.666, -11.828], [2.068, 6.555, -11.263], [-2.22, 4.565, -10.069], [2.11, 4.236, -10.024], [4.31, 4.384, -8.525], [-0.073, 4.356, -8.482], [-0.015, 2.174, -6.947], [0.02, 6.564, -6.969], [-2.185, 2.185, -5.408], [2.185, 2.185, -5.408], [-2.185, 4.37, -3.863], [2.185, 4.37, -3.863], [0.0, 0.0, -2.318], [0.0, 4.37, -2.318], [0.0, 2.185, -0.772], [0.0, 6.555, -0.772], [2.185, 6.555, 0.772], [2.185, 2.185, 0.772], [-2.185, 4.37, 2.318], [2.185, 4.37, 2.318], [0.0, 0.0, 3.863], [0.0, 4.37, 3.863], [0.0, 2.185, 5.408], [0.0, 6.555, 5.408], [-2.186, 2.195, 6.949], [2.184, 2.172, 6.95], [2.187, 4.368, 8.484], [-2.183, 4.367, 8.522], [0.018, 4.368, 10.041], [4.354, 4.367, 10.041], [-0.004, 6.553, 11.572], [-0.001, 2.182, 11.571], [-2.188, 2.387, 13.146], [-2.189, 6.338, 13.15], [-0.002, 2.177, 14.556], [-0.004, 6.55, 14.552], [-2.188, 4.363, 14.831], [4.257, 4.361, 15.946], [0.108, 4.368, 15.943], [2.187, 2.355, 16.051], [2.179, 6.371, 16.039], [2.18, 4.371, 18.074], [0.007, 6.552, 17.981], [-0.015, 2.185, 17.946], [-2.183, 4.35, 17.902], [-2.24, 6.505, 19.842], [-0.038, 4.333, 19.872], [0.061, 8.766, 19.859], [2.212, 6.591, 19.885], [-2.117, 4.408, 21.819], [-0.024, 2.066, 21.95], [-0.066, 6.599, 21.698], [2.245, 4.332, 21.682]]}, "structure_relaxed_in_r2scan": {"lattice_angstrom": [[4.37, 4.37, 0.0], [-4.37, 4.37, 0.0], [-0.282, 0.157, 38.531]], "species": ["Al", "Au", "Au", "Au", "Al", "Al", "Au", "Au", "Au", "Au", "Sb", "Sb", "Al", "Al", "Sb", "Sb", "Al", "Al", "Sb", "Sb", "Al", "Al", "Sb", "Sb", "Al", "Al", "Sb", "Sb", "Al", "Al", "Sb", "Sb", "Al", "Al", "Sb", "Sb", "Al", "Al", "Sb", "Sb", "Au", "Au", "Al", "Al", "Al", "Au", "Au", "Au", "Au", "Au", "Au", "Au", "Au", "Au", "Au", "Au", "Au", "Au", "Au", "Au", "Au"], "cartesian_positions_angstrom": [[-2.046, 2.0, -15.314], [0.458, 4.275, -14.984], [-1.797, 6.456, -14.704], [-3.6, 3.936, -14.52], [0.34, 2.077, -13.434], [0.402, 6.202, -13.156], [2.815, 4.822, -13.317], [-1.047, 4.088, -12.723], [-1.881, 6.656, -11.818], [2.108, 6.516, -11.253], [-2.2, 4.51, -10.048], [2.094, 4.206, -9.997], [4.307, 4.383, -8.537], [-0.067, 4.361, -8.465], [-0.016, 2.17, -6.942], [0.017, 6.572, -6.958], [-2.185, 2.185, -5.408], [2.185, 2.185, -5.408], [-2.185, 4.37, -3.863], [2.185, 4.37, -3.863], [0.0, 0.0, -2.318], [0.0, 4.37, -2.318], [0.0, 2.185, -0.772], [0.0, 6.555, -0.772], [2.185, 6.555, 0.772], [2.185, 2.185, 0.772], [-2.185, 4.37, 2.318], [2.185, 4.37, 2.318], [0.0, 0.0, 3.863], [0.0, 4.37, 3.863], [0.0, 2.185, 5.408], [0.0, 6.555, 5.408], [-2.184, 2.19, 6.953], [2.186, 2.183, 6.953], [2.188, 4.373, 8.491], [-2.174, 4.372, 8.51], [0.018, 4.382, 10.055], [4.368, 4.381, 10.038], [0.001, 6.576, 11.556], [0.007, 2.189, 11.554], [-2.176, 2.322, 13.14], [-2.184, 6.396, 13.144], [0.002, 2.156, 14.528], [-0.002, 6.553, 14.514], [-2.184, 4.363, 14.745], [4.296, 4.353, 15.899], [0.079, 4.364, 15.879], [2.197, 2.371, 16.044], [2.183, 6.329, 16.006], [2.18, 4.377, 18.062], [-0.003, 6.535, 17.954], [-0.016, 2.192, 17.906], [-2.191, 4.345, 17.868], [-2.265, 6.506, 19.854], [-0.059, 4.331, 19.858], [0.06, 8.772, 19.857], [2.204, 6.604, 19.861], [-2.152, 4.382, 21.803], [-0.05, 2.035, 21.988], [-0.09, 6.61, 21.686], [2.22, 4.366, 21.661]]}}, {"contact_face": "(100)", "contact_strains_percent": [-5.2, -5.2], "area_angstrom2": 38.2, "formula": "Al22Au28Sb16", "electron_barrier_eV": 1.1, "hole_barrier_eV": 0.47, "interface_energy_J_per_m2": -0.4, "k_mesh": [4, 4, 1], "largest_force_eV_per_angstrom": 0.117, "relaxation_settled": true, "thickest_mixed_layer_angstrom": 6.3, "contact_atoms": 28, "contact_atoms_over_3.6_angstrom_from_the_semiconductors": 1, "structure_from_the_learned_potential": {"lattice_angstrom": [[4.37, 4.37, 0.0], [-4.37, 4.37, 0.0], [-1.786, -0.729, 39.266]], "species": ["Al", "Al", "Au", "Au", "Au", "Au", "Al", "Al", "Au", "Au", "Au", "Sb", "Au", "Sb", "Al", "Al", "Sb", "Sb", "Al", "Al", "Sb", "Sb", "Al", "Al", "Sb", "Sb", "Al", "Al", "Sb", "Sb", "Al", "Al", "Sb", "Sb", "Al", "Al", "Sb", "Sb", "Al", "Al", "Sb", "Au", "Sb", "Au", "Al", "Au", "Au", "Au", "Au", "Al", "Al", "Au", "Au", "Au", "Au", "Al", "Au", "Au", "Au", "Au", "Au", "Au", "Au", "Au", "Au", "Au"], "cartesian_positions_angstrom": [[-1.186, 2.442, -15.432], [0.24, 7.024, -15.34], [2.08, 2.453, -14.585], [-0.12, 4.62, -14.314], [-0.132, 0.444, -14.102], [1.799, 6.818, -13.296], [-2.155, 5.028, -12.733], [2.232, 4.208, -12.647], [0.344, 2.522, -12.189], [0.029, 5.283, -11.393], [0.257, 8.331, -11.212], [-1.89, 2.206, -10.472], [2.106, 3.865, -9.952], [-2.17, 5.506, -9.708], [4.164, 4.309, -8.57], [0.122, 4.369, -8.516], [-0.05, 2.152, -6.969], [0.047, 6.556, -6.939], [-2.185, 2.185, -5.408], [2.185, 2.185, -5.408], [-2.185, 4.37, -3.863], [2.185, 4.37, -3.863], [0.0, 0.0, -2.318], [0.0, 4.37, -2.318], [0.0, 2.185, -0.772], [0.0, 6.555, -0.772], [2.185, 6.555, 0.772], [2.185, 2.185, 0.772], [-2.185, 4.37, 2.318], [2.185, 4.37, 2.318], [0.0, 0.0, 3.863], [0.0, 4.37, 3.863], [0.0, 2.185, 5.408], [0.0, 6.555, 5.408], [-2.175, 2.144, 6.912], [2.172, 2.186, 6.99], [-2.177, 4.29, 8.451], [2.159, 4.416, 8.55], [0.029, 8.598, 10.032], [-0.071, 4.637, 10.078], [1.179, 1.969, 11.451], [-0.443, 6.703, 11.572], [2.17, 6.221, 12.35], [-0.332, 3.996, 12.51], [-3.818, 4.258, 13.201], [2.425, 3.776, 13.75], [-0.124, 6.035, 14.548], [-1.994, 3.151, 14.795], [-2.843, 5.818, 15.192], [3.427, 5.264, 15.556], [0.46, 3.785, 15.6], [0.564, 8.135, 17.072], [-0.496, 5.59, 17.334], [-1.158, 2.717, 17.45], [2.133, 4.286, 17.523], [1.342, 1.775, 17.9], [-1.28, 7.043, 19.765], [-2.18, 4.39, 19.662], [1.329, 6.174, 19.637], [0.43, 3.55, 19.777], [-0.458, 0.914, 19.763], [1.331, 1.721, 21.94], [0.56, 7.871, 22.071], [-0.296, 5.257, 21.966], [-1.178, 2.695, 22.314], [2.34, 4.317, 22.226]]}, "structure_relaxed_in_r2scan": {"lattice_angstrom": [[4.37, 4.37, 0.0], [-4.37, 4.37, 0.0], [-1.727, -0.608, 39.208]], "species": ["Al", "Al", "Au", "Au", "Au", "Au", "Al", "Al", "Au", "Au", "Au", "Sb", "Au", "Sb", "Al", "Al", "Sb", "Sb", "Al", "Al", "Sb", "Sb", "Al", "Al", "Sb", "Sb", "Al", "Al", "Sb", "Sb", "Al", "Al", "Sb", "Sb", "Al", "Al", "Sb", "Sb", "Al", "Al", "Sb", "Au", "Sb", "Au", "Al", "Au", "Au", "Au", "Au", "Al", "Al", "Au", "Au", "Au", "Au", "Al", "Au", "Au", "Au", "Au", "Au", "Au", "Au", "Au", "Au", "Au"], "cartesian_positions_angstrom": [[-1.258, 2.408, -15.346], [0.238, 7.108, -15.365], [2.098, 2.414, -14.598], [-0.036, 4.656, -14.392], [-0.083, 0.515, -14.072], [1.697, 6.813, -13.251], [-2.117, 4.994, -12.725], [2.272, 4.226, -12.659], [0.427, 2.562, -12.164], [0.001, 5.315, -11.381], [0.233, 8.333, -11.204], [-1.868, 2.145, -10.547], [2.084, 3.815, -9.928], [-2.15, 5.461, -9.641], [4.158, 4.304, -8.581], [0.129, 4.383, -8.491], [-0.058, 2.164, -6.975], [0.05, 6.575, -6.931], [-2.185, 2.185, -5.408], [2.185, 2.185, -5.408], [-2.185, 4.37, -3.863], [2.185, 4.37, -3.863], [0.0, 0.0, -2.318], [0.0, 4.37, -2.318], [0.0, 2.185, -0.772], [0.0, 6.555, -0.772], [2.185, 6.555, 0.772], [2.185, 2.185, 0.772], [-2.185, 4.37, 2.318], [2.185, 4.37, 2.318], [0.0, 0.0, 3.863], [0.0, 4.37, 3.863], [0.0, 2.185, 5.408], [0.0, 6.555, 5.408], [-2.175, 2.151, 6.913], [2.176, 2.191, 6.998], [-2.163, 4.29, 8.457], [2.158, 4.424, 8.56], [0.031, 8.606, 10.044], [-0.07, 4.563, 10.117], [1.19, 2.029, 11.366], [-0.422, 6.689, 11.588], [2.148, 6.162, 12.379], [-0.412, 3.976, 12.554], [-3.796, 4.313, 13.126], [2.449, 3.744, 13.752], [-0.086, 5.974, 14.528], [-2.024, 3.154, 14.774], [-2.835, 5.796, 15.199], [3.405, 5.297, 15.524], [0.503, 3.746, 15.59], [0.54, 8.143, 17.069], [-0.518, 5.613, 17.303], [-1.168, 2.75, 17.421], [2.129, 4.352, 17.503], [1.313, 1.849, 17.85], [-1.299, 7.039, 19.728], [-2.205, 4.41, 19.573], [1.315, 6.192, 19.628], [0.41, 3.568, 19.766], [-0.468, 0.918, 19.754], [1.34, 1.711, 21.904], [0.549, 7.843, 22.058], [-0.295, 5.218, 21.98], [-1.195, 2.67, 22.273], [2.345, 4.322, 22.223]]}}, {"contact_face": "(110)", "contact_strains_percent": [6.0, -0.1], "area_angstrom2": 76.4, "formula": "Al40Au52Sb32", "electron_barrier_eV": 1.0, "hole_barrier_eV": 0.57, "interface_energy_J_per_m2": -0.09, "rough_electron_barriers_at_the_semiconductors_upper_and_lower_faces_from_the_field_in_its_middle_eV": [0.81, 1.19], "k_mesh": [4, 4, 1], "largest_force_eV_per_angstrom": 0.061, "relaxation_settled": true, "thickest_mixed_layer_angstrom": 6.2, "contact_atoms": 52, "contact_atoms_over_3.6_angstrom_from_the_semiconductors": 3, "structure_from_the_learned_potential": {"lattice_angstrom": [[8.74, 0.0, 0.0], [0.0, 8.74, 0.0], [-3.622, 1.902, 37.952]], "species": ["Al", "Al", "Au", "Au", "Au", "Au", "Al", "Au", "Au", "Au", "Au", "Au", "Au", "Al", "Au", "Al", "Al", "Au", "Au", "Au", "Sb", "Au", "Sb", "Sb", "Sb", "Au", "Al", "Al", "Al", "Al", "Sb", "Sb", "Sb", "Sb", "Al", "Al", "Al", "Al", "Sb", "Sb", "Sb", "Sb", "Al", "Al", "Al", "Al", "Sb", "Sb", "Sb", "Sb", "Al", "Al", "Al", "Al", "Sb", "Sb", "Sb", "Sb", "Al", "Al", "Al", "Al", "Sb", "Sb", "Sb", "Sb", "Al", "Al", "Al", "Al", "Sb", "Sb", "Sb", "Sb", "Al", "Sb", "Al", "Sb", "Au", "Sb", "Au", "Au", "Au", "Al", "Al", "Al", "Au", "Sb", "Au", "Au", "Au", "Au", "Au", "Al", "Au", "Au", "Au", "Al", "Al", "Au", "Al", "Au", "Au", "Au", "Au", "Al", "Au", "Au", "Au", "Au", "Au", "Au", "Au", "Au", "Au", "Au", "Au", "Au", "Au", "Au", "Au", "Au", "Au", "Au"], "cartesian_positions_angstrom": [[6.825, 6.58, -15.597], [2.483, 2.316, -15.281], [6.91, 0.473, -15.22], [2.583, 4.923, -14.942], [2.229, -0.302, -14.873], [6.811, 3.347, -14.717], [0.31, 4.154, -13.739], [4.526, 1.376, -13.945], [5.202, 5.872, -13.714], [8.531, 6.684, -13.644], [0.338, 1.535, -13.656], [2.504, 3.29, -12.585], [2.592, 6.683, -12.772], [5.388, 3.398, -12.644], [6.559, -0.303, -12.608], [2.538, 0.481, -12.467], [6.75, 6.051, -11.632], [4.318, 5.18, -11.069], [0.274, 5.063, -11.237], [4.61, 1.347, -11.088], [8.115, 1.595, -11.058], [6.574, 3.739, -10.194], [2.178, 6.899, -10.118], [2.224, 3.554, -9.712], [6.478, 8.134, -9.791], [1.973, 0.84, -9.909], [4.715, 4.392, -8.564], [8.46, 4.354, -8.623], [4.103, 0.163, -8.597], [0.073, 8.762, -8.419], [4.374, 6.613, -7.009], [4.4, 2.239, -6.926], [0.005, 6.497, -6.973], [-0.033, 2.23, -6.918], [6.555, 2.185, -5.408], [6.555, 6.555, -5.408], [2.185, 2.185, -5.408], [2.185, 6.555, -5.408], [6.555, 4.37, -3.863], [6.555, 0.0, -3.863], [2.185, 4.37, -3.863], [2.185, 0.0, -3.863], [0.0, 0.0, -2.318], [0.0, 4.37, -2.318], [4.37, 0.0, -2.318], [4.37, 4.37, -2.318], [0.0, 2.185, -0.772], [0.0, 6.555, -0.772], [4.37, 2.185, -0.772], [4.37, 6.555, -0.772], [2.185, 6.555, 0.772], [2.185, 2.185, 0.772], [6.555, 6.555, 0.772], [6.555, 2.185, 0.772], [2.185, 0.0, 2.318], [2.185, 4.37, 2.318], [6.555, 0.0, 2.318], [6.555, 4.37, 2.318], [4.37, 4.37, 3.863], [4.37, 0.0, 3.863], [0.0, 4.37, 3.863], [0.0, 0.0, 3.863], [4.37, 6.555, 5.408], [4.37, 2.185, 5.408], [0.0, 6.555, 5.408], [0.0, 2.185, 5.408], [6.536, 2.109, 6.984], [6.581, 6.477, 6.925], [2.2, 2.303, 6.955], [2.163, 6.554, 6.916], [2.191, 8.78, 8.361], [6.376, 8.617, 8.483], [6.652, 4.324, 8.508], [2.131, 4.474, 8.604], [4.104, 7.974, 10.068], [8.706, 8.662, 10.198], [8.696, 4.333, 10.264], [4.433, 5.189, 10.268], [2.139, 6.8, 11.346], [4.901, 1.488, 11.406], [8.86, 2.268, 11.622], [8.166, 6.26, 11.855], [2.669, 2.31, 12.869], [3.108, 8.498, 12.954], [6.453, 5.076, 13.296], [0.743, 4.27, 13.117], [3.9, 4.786, 13.012], [6.773, 8.666, 13.043], [7.424, 2.849, 14.094], [1.803, 6.58, 14.197], [0.715, 0.463, 13.811], [4.794, 7.107, 14.35], [4.855, 1.38, 14.686], [3.028, 3.287, 15.156], [5.38, 4.52, 15.626], [0.776, 4.513, 15.689], [7.596, 6.614, 15.183], [1.076, 8.114, 16.2], [5.205, 8.377, 16.559], [9.014, 1.87, 16.354], [6.53, 2.303, 16.544], [2.999, 1.2, 16.926], [3.21, 6.866, 16.868], [3.117, 4.139, 17.474], [7.606, 8.406, 17.52], [7.582, 5.696, 17.557], [5.843, 4.013, 18.409], [0.467, 3.921, 18.459], [5.513, 6.855, 18.736], [0.999, 6.812, 18.651], [5.45, 1.213, 18.604], [0.984, 1.095, 18.988], [3.3, 5.442, 19.955], [7.594, 5.528, 20.372], [3.266, 8.334, 19.733], [7.652, 8.349, 20.536], [3.254, 2.582, 19.845], [7.556, 2.474, 20.305], [1.354, 6.854, 21.527], [5.141, 6.833, 21.718], [1.021, 0.986, 21.846], [5.294, 0.922, 21.41], [1.161, 3.97, 21.284], [5.332, 3.958, 21.385]]}, "structure_relaxed_in_r2scan": {"lattice_angstrom": [[8.74, 0.0, 0.0], [0.0, 8.74, 0.0], [-3.583, 1.858, 37.916]], "species": ["Al", "Al", "Au", "Au", "Au", "Au", "Al", "Au", "Au", "Au", "Au", "Au", "Au", "Al", "Au", "Al", "Al", "Au", "Au", "Au", "Sb", "Au", "Sb", "Sb", "Sb", "Au", "Al", "Al", "Al", "Al", "Sb", "Sb", "Sb", "Sb", "Al", "Al", "Al", "Al", "Sb", "Sb", "Sb", "Sb", "Al", "Al", "Al", "Al", "Sb", "Sb", "Sb", "Sb", "Al", "Al", "Al", "Al", "Sb", "Sb", "Sb", "Sb", "Al", "Al", "Al", "Al", "Sb", "Sb", "Sb", "Sb", "Al", "Al", "Al", "Al", "Sb", "Sb", "Sb", "Sb", "Al", "Sb", "Al", "Sb", "Au", "Sb", "Au", "Au", "Au", "Al", "Al", "Al", "Au", "Sb", "Au", "Au", "Au", "Au", "Au", "Al", "Au", "Au", "Au", "Al", "Al", "Au", "Al", "Au", "Au", "Au", "Au", "Al", "Au", "Au", "Au", "Au", "Au", "Au", "Au", "Au", "Au", "Au", "Au", "Au", "Au", "Au", "Au", "Au", "Au", "Au"], "cartesian_positions_angstrom": [[6.821, 6.625, -15.567], [2.488, 2.348, -15.287], [6.977, 0.564, -15.191], [2.561, 4.948, -14.946], [2.268, -0.319, -14.916], [6.766, 3.396, -14.755], [0.257, 4.178, -13.751], [4.54, 1.418, -13.96], [5.194, 5.949, -13.713], [8.535, 6.7, -13.638], [0.411, 1.585, -13.716], [2.501, 3.338, -12.606], [2.563, 6.709, -12.777], [5.428, 3.395, -12.622], [6.552, -0.326, -12.618], [2.542, 0.507, -12.505], [6.734, 6.038, -11.618], [4.284, 5.163, -11.097], [0.261, 5.04, -11.248], [4.604, 1.275, -11.11], [8.056, 1.564, -11.154], [6.575, 3.736, -10.217], [2.174, 6.904, -10.128], [2.215, 3.577, -9.772], [6.503, 8.082, -9.794], [1.994, 0.855, -9.907], [4.748, 4.36, -8.57], [8.402, 4.34, -8.601], [4.144, 0.12, -8.621], [0.075, 8.754, -8.458], [4.375, 6.585, -7.009], [4.396, 2.207, -6.942], [-0.001, 6.494, -6.969], [-0.022, 2.211, -6.924], [6.555, 2.185, -5.408], [6.555, 6.555, -5.408], [2.185, 2.185, -5.408], [2.185, 6.555, -5.408], [6.555, 4.37, -3.863], [6.555, 0.0, -3.863], [2.185, 4.37, -3.863], [2.185, 0.0, -3.863], [0.0, 0.0, -2.318], [0.0, 4.37, -2.318], [4.37, 0.0, -2.318], [4.37, 4.37, -2.318], [0.0, 2.185, -0.772], [0.0, 6.555, -0.772], [4.37, 2.185, -0.772], [4.37, 6.555, -0.772], [2.185, 6.555, 0.772], [2.185, 2.185, 0.772], [6.555, 6.555, 0.772], [6.555, 2.185, 0.772], [2.185, 0.0, 2.318], [2.185, 4.37, 2.318], [6.555, 0.0, 2.318], [6.555, 4.37, 2.318], [4.37, 4.37, 3.863], [4.37, 0.0, 3.863], [0.0, 4.37, 3.863], [0.0, 0.0, 3.863], [4.37, 6.555, 5.408], [4.37, 2.185, 5.408], [0.0, 6.555, 5.408], [0.0, 2.185, 5.408], [6.536, 2.124, 6.992], [6.58, 6.47, 6.937], [2.199, 2.288, 6.969], [2.168, 6.548, 6.918], [2.168, 8.759, 8.384], [6.357, 8.621, 8.467], [6.661, 4.324, 8.556], [2.143, 4.474, 8.608], [4.093, 7.978, 10.098], [8.664, 8.626, 10.195], [8.727, 4.313, 10.316], [4.42, 5.208, 10.292], [2.122, 6.822, 11.382], [4.881, 1.434, 11.5], [8.898, 2.216, 11.595], [8.141, 6.256, 11.83], [2.646, 2.305, 12.908], [3.099, 8.491, 13.014], [6.513, 5.078, 13.376], [0.736, 4.21, 13.118], [3.952, 4.722, 13.033], [6.775, 8.594, 13.107], [7.434, 2.822, 14.063], [1.78, 6.568, 14.216], [0.711, 0.47, 13.858], [4.749, 7.047, 14.398], [4.889, 1.416, 14.688], [3.056, 3.323, 15.159], [5.401, 4.575, 15.695], [0.767, 4.531, 15.703], [7.602, 6.674, 15.218], [1.066, 8.118, 16.244], [5.2, 8.402, 16.544], [9.022, 1.892, 16.351], [6.524, 2.324, 16.541], [3.006, 1.22, 16.859], [3.204, 6.866, 16.882], [3.102, 4.13, 17.488], [7.578, 8.447, 17.531], [7.553, 5.692, 17.549], [5.826, 4.016, 18.429], [0.456, 3.923, 18.46], [5.512, 6.856, 18.711], [0.964, 6.822, 18.625], [5.43, 1.223, 18.597], [1.012, 1.092, 18.949], [3.283, 5.462, 19.914], [7.585, 5.579, 20.351], [3.279, 8.336, 19.702], [7.708, 8.384, 20.54], [3.247, 2.593, 19.843], [7.558, 2.47, 20.3], [1.356, 6.904, 21.476], [5.139, 6.836, 21.667], [1.132, 1.068, 21.763], [5.315, 0.922, 21.365], [1.156, 3.998, 21.238], [5.353, 3.985, 21.299]]}}, {"contact_face": "(100)", "contact_strains_percent": [-0.1, -0.1], "area_angstrom2": 76.4, "formula": "Al40Au59Sb32", "electron_barrier_eV": 1.11, "hole_barrier_eV": 0.46, "interface_energy_J_per_m2": -0.02, "rough_electron_barriers_at_the_semiconductors_upper_and_lower_faces_from_the_field_in_its_middle_eV": [1.2, 1.02], "depth_of_the_deepest_atom_whose_bonding_differs_from_the_bulks_angstrom": 4.6, "k_mesh": [4, 4, 1], "largest_force_eV_per_angstrom": 0.078, "relaxation_settled": true, "thickest_mixed_layer_angstrom": 5.6, "contact_atoms": 59, "contact_atoms_over_3.6_angstrom_from_the_semiconductors": 10, "structure_from_the_learned_potential": {"lattice_angstrom": [[8.74, 0.0, 0.0], [0.0, 8.74, 0.0], [1.066, 0.866, 39.569]], "species": ["Al", "Al", "Al", "Al", "Al", "Au", "Au", "Au", "Au", "Au", "Au", "Au", "Au", "Au", "Au", "Al", "Au", "Sb", "Au", "Sb", "Sb", "Sb", "Au", "Au", "Au", "Al", "Al", "Al", "Al", "Sb", "Sb", "Sb", "Sb", "Al", "Al", "Al", "Al", "Sb", "Sb", "Sb", "Sb", "Al", "Al", "Al", "Al", "Sb", "Sb", "Sb", "Sb", "Al", "Al", "Al", "Al", "Sb", "Sb", "Sb", "Sb", "Al", "Al", "Al", "Al", "Sb", "Sb", "Sb", "Sb", "Al", "Al", "Al", "Al", "Sb", "Sb", "Sb", "Sb", "Al", "Al", "Al", "Al", "Au", "Sb", "Au", "Sb", "Sb", "Sb", "Au", "Au", "Au", "Au", "Al", "Au", "Al", "Al", "Au", "Au", "Au", "Au", "Au", "Au", "Au", "Au", "Au", "Au", "Al", "Al", "Al", "Au", "Au", "Au", "Au", "Au", "Au", "Au", "Au", "Au", "Au", "Au", "Au", "Au", "Au", "Au", "Au", "Au", "Au", "Au", "Au", "Au", "Au", "Au", "Au", "Au", "Au", "Au"], "cartesian_positions_angstrom": [[0.946, 4.565, -15.121], [6.648, 7.664, -14.87], [4.002, 2.009, -14.864], [0.861, 7.759, -14.816], [3.712, 7.416, -14.654], [6.936, 1.819, -14.754], [3.764, 4.683, -14.45], [1.262, 1.847, -14.443], [8.066, 5.913, -13.574], [5.071, 0.338, -13.219], [6.076, 3.76, -12.98], [5.349, 6.383, -12.73], [2.156, 8.482, -12.706], [7.965, 8.712, -12.705], [1.423, 4.182, -12.697], [8.246, 2.466, -12.642], [3.553, 2.44, -12.301], [2.898, 6.154, -11.459], [8.049, 4.133, -10.733], [7.653, 6.898, -10.64], [5.603, 3.023, -10.328], [2.2, 0.82, -10.111], [6.479, 0.52, -10.064], [2.139, 3.659, -9.986], [5.051, 6.583, -9.768], [4.395, 0.19, -8.637], [8.714, 0.041, -8.671], [3.975, 4.366, -8.504], [0.334, 4.297, -8.435], [4.383, 6.641, -6.994], [4.38, 2.237, -6.882], [0.031, 6.573, -7.007], [-0.031, 2.131, -6.937], [6.555, 2.185, -5.408], [6.555, 6.555, -5.408], [2.185, 2.185, -5.408], [2.185, 6.555, -5.408], [6.555, 4.37, -3.863], [6.555, 0.0, -3.863], [2.185, 4.37, -3.863], [2.185, 0.0, -3.863], [0.0, 0.0, -2.318], [0.0, 4.37, -2.318], [4.37, 0.0, -2.318], [4.37, 4.37, -2.318], [0.0, 2.185, -0.772], [0.0, 6.555, -0.772], [4.37, 2.185, -0.772], [4.37, 6.555, -0.772], [2.185, 6.555, 0.772], [2.185, 2.185, 0.772], [6.555, 6.555, 0.772], [6.555, 2.185, 0.772], [2.185, 0.0, 2.318], [2.185, 4.37, 2.318], [6.555, 0.0, 2.318], [6.555, 4.37, 2.318], [4.37, 4.37, 3.863], [4.37, 0.0, 3.863], [0.0, 4.37, 3.863], [0.0, 0.0, 3.863], [4.37, 6.555, 5.408], [4.37, 2.185, 5.408], [0.0, 6.555, 5.408], [0.0, 2.185, 5.408], [6.556, 2.181, 6.995], [6.541, 6.547, 7.008], [2.184, 2.218, 6.916], [2.192, 6.562, 6.898], [2.242, 8.747, 8.38], [2.117, 4.407, 8.434], [6.497, 4.35, 8.599], [6.497, 8.739, 8.594], [0.092, 8.665, 9.95], [4.204, 4.28, 10.1], [8.731, 4.394, 10.117], [4.214, 0.025, 10.238], [3.691, 6.419, 11.364], [0.849, 2.122, 11.355], [3.593, 2.229, 11.485], [0.983, 6.691, 11.628], [6.302, 7.037, 11.858], [6.211, 1.616, 12.21], [5.339, 4.317, 12.587], [8.226, 4.651, 12.727], [3.781, 8.63, 13.027], [8.702, 1.866, 13.874], [1.338, 8.415, 13.929], [6.123, 6.636, 14.479], [3.804, 4.178, 14.601], [6.795, 4.076, 14.839], [2.853, 1.824, 14.75], [2.975, 6.563, 14.746], [5.793, 0.695, 14.848], [1.22, 4.261, 15.055], [8.22, 8.378, 15.633], [5.064, 2.832, 16.43], [7.953, 5.723, 16.537], [7.985, 2.547, 16.524], [2.109, 8.503, 16.615], [4.907, 5.673, 16.735], [1.992, 5.754, 17.02], [1.951, 2.605, 17.009], [4.915, 8.353, 16.94], [3.469, 7.057, 18.815], [3.416, 4.119, 18.598], [3.554, 1.235, 18.594], [0.536, 7.089, 18.693], [0.544, 4.163, 18.667], [0.554, 1.193, 18.678], [6.441, 7.082, 18.676], [6.42, 4.123, 18.702], [6.419, 1.186, 18.534], [2.02, 5.608, 20.86], [2.052, 2.648, 20.78], [2.01, 8.51, 20.818], [7.816, 5.61, 20.82], [7.84, 2.65, 20.775], [7.813, 8.501, 20.786], [4.938, 5.596, 20.836], [4.945, 2.663, 20.704], [4.925, 8.521, 20.832], [0.573, 4.109, 22.826], [0.58, 1.137, 22.899], [0.443, 7.001, 23.038], [6.447, 4.189, 22.95], [6.329, 1.211, 22.958], [6.334, 7.056, 23.061], [3.562, 4.093, 22.849], [3.523, 1.22, 23.012], [3.406, 7.104, 23.052]]}, "structure_relaxed_in_r2scan": {"lattice_angstrom": [[8.74, 0.0, 0.0], [0.0, 8.74, 0.0], [1.081, 0.88, 39.535]], "species": ["Al", "Al", "Al", "Al", "Al", "Au", "Au", "Au", "Au", "Au", "Au", "Au", "Au", "Au", "Au", "Al", "Au", "Sb", "Au", "Sb", "Sb", "Sb", "Au", "Au", "Au", "Al", "Al", "Al", "Al", "Sb", "Sb", "Sb", "Sb", "Al", "Al", "Al", "Al", "Sb", "Sb", "Sb", "Sb", "Al", "Al", "Al", "Al", "Sb", "Sb", "Sb", "Sb", "Al", "Al", "Al", "Al", "Sb", "Sb", "Sb", "Sb", "Al", "Al", "Al", "Al", "Sb", "Sb", "Sb", "Sb", "Al", "Al", "Al", "Al", "Sb", "Sb", "Sb", "Sb", "Al", "Al", "Al", "Al", "Au", "Sb", "Au", "Sb", "Sb", "Sb", "Au", "Au", "Au", "Au", "Al", "Au", "Al", "Al", "Au", "Au", "Au", "Au", "Au", "Au", "Au", "Au", "Au", "Au", "Al", "Al", "Al", "Au", "Au", "Au", "Au", "Au", "Au", "Au", "Au", "Au", "Au", "Au", "Au", "Au", "Au", "Au", "Au", "Au", "Au", "Au", "Au", "Au", "Au", "Au", "Au", "Au", "Au", "Au"], "cartesian_positions_angstrom": [[0.919, 4.55, -15.089], [6.654, 7.672, -14.88], [3.965, 1.97, -14.859], [0.85, 7.75, -14.772], [3.699, 7.499, -14.67], [6.957, 1.832, -14.761], [3.751, 4.625, -14.478], [1.283, 1.863, -14.419], [8.049, 5.921, -13.569], [5.115, 0.372, -13.201], [6.09, 3.805, -13.029], [5.271, 6.402, -12.796], [2.178, 8.492, -12.727], [7.964, 8.736, -12.71], [1.46, 4.193, -12.7], [8.26, 2.469, -12.598], [3.555, 2.416, -12.258], [2.837, 6.186, -11.455], [8.07, 4.218, -10.779], [7.611, 6.957, -10.632], [5.588, 3.112, -10.397], [2.25, 0.753, -10.104], [6.512, 0.626, -10.102], [2.144, 3.6, -9.966], [5.029, 6.525, -9.792], [4.459, 0.158, -8.65], [8.744, 0.033, -8.655], [3.946, 4.344, -8.488], [0.352, 4.324, -8.46], [4.383, 6.629, -6.995], [4.382, 2.206, -6.893], [0.023, 6.582, -7.0], [-0.035, 2.144, -6.948], [6.555, 2.185, -5.408], [6.555, 6.555, -5.408], [2.185, 2.185, -5.408], [2.185, 6.555, -5.408], [6.555, 4.37, -3.863], [6.555, 0.0, -3.863], [2.185, 4.37, -3.863], [2.185, 0.0, -3.863], [0.0, 0.0, -2.318], [0.0, 4.37, -2.318], [4.37, 0.0, -2.318], [4.37, 4.37, -2.318], [0.0, 2.185, -0.772], [0.0, 6.555, -0.772], [4.37, 2.185, -0.772], [4.37, 6.555, -0.772], [2.185, 6.555, 0.772], [2.185, 2.185, 0.772], [6.555, 6.555, 0.772], [6.555, 2.185, 0.772], [2.185, 0.0, 2.318], [2.185, 4.37, 2.318], [6.555, 0.0, 2.318], [6.555, 4.37, 2.318], [4.37, 4.37, 3.863], [4.37, 0.0, 3.863], [0.0, 4.37, 3.863], [0.0, 0.0, 3.863], [4.37, 6.555, 5.408], [4.37, 2.185, 5.408], [0.0, 6.555, 5.408], [0.0, 2.185, 5.408], [6.556, 2.185, 6.998], [6.538, 6.552, 7.015], [2.186, 2.196, 6.926], [2.197, 6.55, 6.911], [2.264, 8.73, 8.41], [2.117, 4.385, 8.45], [6.468, 4.353, 8.61], [6.486, 8.747, 8.598], [0.084, 8.658, 9.945], [4.189, 4.288, 10.156], [8.715, 4.369, 10.115], [4.233, 0.029, 10.288], [3.662, 6.418, 11.4], [0.857, 2.101, 11.378], [3.596, 2.231, 11.524], [0.952, 6.696, 11.653], [6.299, 7.044, 11.878], [6.221, 1.714, 12.228], [5.34, 4.376, 12.647], [8.253, 4.604, 12.708], [3.906, 8.618, 13.054], [8.758, 1.884, 13.912], [1.383, 8.414, 13.85], [6.076, 6.665, 14.504], [3.786, 4.167, 14.635], [6.83, 4.086, 14.836], [2.942, 1.79, 14.788], [3.003, 6.564, 14.755], [5.865, 0.741, 14.904], [1.189, 4.288, 15.024], [8.275, 8.342, 15.582], [5.084, 2.875, 16.475], [7.918, 5.742, 16.546], [7.983, 2.497, 16.526], [2.106, 8.495, 16.624], [4.889, 5.686, 16.769], [1.982, 5.743, 16.99], [1.908, 2.617, 16.957], [4.895, 8.35, 16.931], [3.456, 7.056, 18.826], [3.391, 4.107, 18.582], [3.533, 1.242, 18.546], [0.525, 7.093, 18.673], [0.508, 4.163, 18.636], [0.528, 1.194, 18.684], [6.419, 7.094, 18.696], [6.417, 4.128, 18.729], [6.403, 1.183, 18.543], [2.018, 5.591, 20.82], [2.047, 2.641, 20.746], [2.013, 8.502, 20.819], [7.819, 5.614, 20.789], [7.824, 2.64, 20.777], [7.806, 8.5, 20.787], [4.929, 5.607, 20.854], [4.921, 2.663, 20.679], [4.914, 8.54, 20.811], [0.583, 4.115, 22.784], [0.598, 1.134, 22.872], [0.436, 6.977, 22.996], [6.446, 4.185, 22.933], [6.335, 1.223, 22.933], [6.327, 7.05, 23.045], [3.54, 4.102, 22.824], [3.516, 1.225, 22.995], [3.396, 7.108, 23.06]]}}], "notes_on_the_results": {"notes": ["in all of its cells the two crystals have mixed, so the interface isn't abrupt: the barrier there is that of the mixed layer found, and not of the contact's own crystal and face, and the interface energy includes the heat of that reaction, as far as this thin cell and short search let it go", "the search could add or remove atoms at the chemical potentials given, as if from a reservoir, and the interface energy includes what that gained; had the two crystals been their only source, with pure elements left over, the same cells would give 0.06 J/m², or less if those elements reacted in turn"]}, "run_times": ["structure search with the learned potential PET-MAD, 4 runs (61 to 131 atoms): 427 to 763 s each on 16 vCPUs (AMD EPYC).", "r²SCAN relaxation in our DFT code, 4 runs (61 to 131 atoms): 41 to 201 s each on 16 vCPUs (AMD EPYC, Intel Xeon).", "r²SCAN single point in our DFT code (61 atoms): 117 s on 16 vCPUs (AMD EPYC).", "r²SCAN single point in our DFT code, 3 runs (66 to 131 atoms): 50 to 348 s each on 16 vCPUs (AMD EPYC, Intel Xeon)."]}